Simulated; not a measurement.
{"formula": "Sr2Ca4Bi3F2", "space_group": "I4/mmm", "property": "optical response and colour of a metal", "method": {"name": "r²SCAN+rVV10", "program": "dft", "known_error": "In our tests on 21 metals, its reflectance near 633 nm missed the measured one by 4 percentage points in the median, but by 19 to 28 in copper, TiN and AuAl₂, and in an earlier test by 38 in VN."}, "notes": ["The spectrum is that of independent particles, without local fields or spin–orbit coupling. The free electrons' damping isn't calculated, but taken as 0.1 eV. The transitions between bands are smeared by 0.1 eV, and their lifetimes, which would smooth peaks and dips, are left out.", "A reflectance is a flat surface's at normal incidence, and the colour is that of its mirror reflection in daylight. They and ε are means over polarisations. The film is free-standing and has that mean ε, and the sunlight is AM1.5G. The sphere is far smaller than the wavelength, and a value for a range is a mean over photon energy. The dip is the lowest clear local minimum from 390 to 750 nm, and its place is only rough.", "The lowest plasmon is taken as the first energy at which ε₁ rises through zero with an ε₂ under 2, or under 5 if that zero is sharp. The strongest peak of energy loss can lie far higher. Over 8 eV ε₁ often grazes zero, so the plasmon can be many eV wide, and another zero could have counted. Its energy hasn't been tested against measurement."], "structure": {"cell": {"a": 4.863, "c": 25.893}, "sites": [["Sr", "4e", 0, 0, 0.3022], ["Ca", "8g", 0, 0.5, 0.0799], ["Bi", "2a", 0, 0, 0], ["Bi", "4e", 0, 0, 0.1697], ["F", "4e", 0, 0, 0.4056]], "relaxed_in": "r²SCAN+rVV10", "starting_structure": "a calculated one from the Alexandria database"}, "values": {"unscreened_plasma_energy_of_free_electrons_eV": 1.78, "least_unscreened_plasma_energy_over_polarisations_eV": 0.72, "polarisation_of_plasmon_and_onset": "across c", "lowest_plasmon_eV": 8.76, "interband_onset_eV": null, "reflectance_percent": {"450 nm": 36, "550 nm": 32, "633 nm": 25, "650 nm": 24}, "permittivity_at_633_nm": {"ε1": 9.0, "ε2": 0.92}, "dip_in_reflectance": {"wavelength_nm": 420, "reflectance_percent": 32}, "interband_ε2": {"0.5 eV": 9.7, "0.75 eV": 4.0, "1 eV": 4.2, "1.25 eV": 4.6, "1.5 eV": 1.8, "2 eV": 1.1, "3 eV": 7.8, "5 eV": 9.1}, "colour_CIELAB": {"L*": 62, "a*": -5, "b*": -7, "C*": 8}, "sunlight_absorbed_by_an_opaque_piece_percent": 72, "daylight_through_a_10_nm_film_percent": 58, "width_of_hyperbolic_range_eV": 0.0, "absorption_of_a_small_sphere_in_water_um2_per_um3": {"400 to 700 nm": 7.0, "700 to 1350 nm": 5.6}, "mean_interband_ε2_from_800_to_2500_nm": 4.3}, "ground_state": {"method": "r²SCAN+rVV10", "program": "dft", "energy_above_hull_meV_per_atom": 78, "magnetic_order": "none"}, "notes_on_the_results": {"notes": ["The free electrons' plasma energy is 1.78 eV (2.1 across c and 0.7 along c). The plasmon is given for light polarised across c, where the crystal conducts best. That polarisation's ε₁ first rises through zero at 0.79 eV, but with an ε₂ of 4.6 that is too damped to count as a plasmon. With such a loss a zero counts only if its width is under a fifth of its energy, and this one's width is 0.33 eV. The lowest zero that is sharp, or has little loss, is the plasmon at 8.76 eV.", "Up to 8 eV, the mean ε₂ of the transitions between bands has local peaks of 11 at 2.7 eV, 10 at 3.3 eV and 9.4 at 4.9 eV. For light polarised across c, the ε₂ of the transitions between bands is already over 1 at 0.3 eV, the lowest energy that is looked at, so no onset is given. But it falls under 1 higher up. Counting only energies below 5 eV, it stays there longest from 1.58 eV, and that stretch ends at 2.05 eV. A clear window, in which it stays under 1 just above the plasmon, is looked for only where the plasmon lies under 5 eV.", "At 633 nm, depending on the polarisation, it reflects 23% across c and 29% along c, a contrast of 5 points by the unrounded values.", "Between 0.5 and 5 eV, a small sphere of it in water absorbs with its most prominent peak at 0.72 eV, where its cross-section for each volume is 11 μm² per μm³ and ε is −2.5 + 4.6i for the polarisation that absorbs most. By 5 eV that cross-section has risen further, to 56. The sphere's plasmon needs ε₁ near −3.5 and a small ε₂.", "From 0.3 eV, the lowest energy that is looked at, to 0.78 eV, ε₁ is negative for one polarisation and positive for another, and that is the widest of several such stretches. But to count as hyperbolic it has to be larger in size than ε₂ in both, and no such range is 0.05 eV wide. Within that stretch it comes nearest at 0.64 eV, where ε is −6.9 + 6.9i across c and 8.4 + 4.9i along c."]}, "run_times": {"this_property": ["r²SCAN+rVV10 single point with independent-particle optics (11 atoms, 243 k-points, 176 bands, k·p interpolation between the k-points): 3.0 min on 4 vCPUs (Intel Xeon)."]}}